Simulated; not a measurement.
{"formula": "BaSrCaMgSi2O8", "space_group": "P3m1", "property": "surface energy and band edges", "of": {"face": "(1 1 -2 0)", "termination": "2 O, with BaSrCaMgSi2O4 at 1.30 Å beneath it as cut"}, "method": {"name": "r²SCAN on a slab, with HSE06 for the band edges that are marked so", "program": "dft", "known_error": "In our tests on ten faces, ionisation energies were on average 0.4 eV off in HSE06 and 0.8 in r²SCAN, and up to 1.1 and 1.7 too low (MgO), and seven faces' affinities 0.3 and 0.4 eV off on average, and up to 0.9 and 1.2; the surface energy is untested."}, "notes": ["The band edges are the crystal's own, and leave out the face's states in the gap.", "The cut parts a slightly buckled plane of atoms, and a face that ends in the whole plane can have very different values.", "The cut breaks 12.2 Ba–O (2.77 to 3.15 Å), 6.1 Ca–O (2.73 Å), 6.1 Mg–O (2.06 Å) and 6.1 Sr–O (2.74 Å) bonds per nm², for the two new faces together.", "The slab is bare and stoichiometric. A learned potential (PET-OMat) chose its cut and starting positions, from which r²SCAN relaxed it, with its middle held. A reconstruction may have been missed.", "The remaining notes are on the crystal's structure and ground state.", "The gap in r²SCAN is typically 20 to 30% too narrow, by our tests."], "caution": "Some of these results are doubtful; see the notes after them.", "structure": {"cell": {"a": 5.463, "c": 6.908}, "sites": [["Ba", "1a", 0, 0, 0], ["Sr", "1b", "1/3", "2/3", 0.3441], ["Ca", "1c", "2/3", "1/3", 0.6645], ["Mg", "1a", 0, 0, 0.5009], ["Si", "1b", "1/3", "2/3", 0.7739], ["Si", "1c", "2/3", "1/3", 0.2262], ["O", "1b", "1/3", "2/3", 0.0046], ["O", "1c", "2/3", "1/3", 0.9923], ["O", "3d", 0.1747, 0.8253, 0.6783], ["O", "3d", 0.8247, 0.1753, 0.3231]], "relaxed_in": "r²SCAN", "starting_structure": "a calculated one from the Materials Project", "slab": {"atoms": 84, "thickness_A": 16.4, "surface_cell": {"a": 6.91, "b": 9.46, "gamma": 90.0}}}, "values": {"surface_energy_J_per_m2": 1.05, "ionisation_energy_eV": 6.35, "electron_affinity_eV": 0.62, "ionisation_energy_hse06_eV": 7.1, "electron_affinity_hse06_eV": 0.46, "gap_at_face_eV": 4.15, "filled_surface_states_above_valence_top_eV": 0.43, "empty_surface_states_below_conduction_bottom_eV": 1.15, "tensile_surface_stress_averaged_over_directions_N_per_m": 0.2, "outer_atoms_move_out_from_slab_middle_A": {"O": -0.03}}, "ground_state": {"method": "r²SCAN", "program": "dft", "energy_above_hull_meV_per_atom": 14, "magnetic_order": "none"}, "notes_on_the_results": {"notes": ["Relaxed in a learned potential, the crystal itself gains a little by distorting, which may have lowered this surface energy by up to 0.05 J/m².", "The surface stress isn't converged with thickness: a thinner slab gives 0.6 N/m."]}, "run_times": {"this_property": ["The learned potential PET-OMat, first guess at the structure, which DFT may not use (14 atoms): 9 s on 4 vCPUs (AMD EPYC).", "The learned potential PET-OMat, screening and relaxations of candidate slabs, 4 runs (at most 128 atoms): from 2.9 min (1 face) to 9.8 min (12 faces) on 16 vCPUs, summing to 21 min.", "r²SCAN relaxation in a fixed cell, 6 runs (cell with vacuum): from 23 s (56 atoms, 6 k-points, 7 steps) to 2.0 min (140 atoms, 6 k-points, 8 steps) on 16 vCPUs, summing to 6.1 min.", "r²SCAN single point, 12 runs: from 20 s (84 atoms, 4 k-points, cell with vacuum) to 17 min (140 atoms, 35 k-points, cell with vacuum) on 16 vCPUs, summing to 33 min.", "r²SCAN single point, 5 runs: from 17 s (14 atoms, 81 k-points) to 63 s (28 atoms, 48 k-points) on 4 vCPUs (Intel Xeon), summing to 3.5 min.", "r²SCAN single point with band energies, 3 runs (bands at 17 k-points, cell with vacuum): from 3.5 min (84 atoms, 9 k-points) to 10 min (140 atoms, 6 k-points) on 16 vCPUs (Intel Xeon), summing to 21 min.", "r²SCAN single point with band energies (14 atoms, 36 k-points, bands at 1 k-point): 12 s on 4 vCPUs (Intel Xeon).", "HSE06 single point with band energies (14 atoms, 36 k-points, bands at 1 k-point): 23 s on 16 vCPUs (Intel Xeon).", "HSE06 single point, 2 runs (4 k-points, cell with vacuum): 1.7 min (84 atoms) and 1.8 min (56 atoms) on 16 vCPUs.", "Together these used 23 vCPU-hours.", "These runs were for 4 cuts of its faces together."]}}